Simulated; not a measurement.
{"material": "amorphous Ga₅₇Sn₄₃ oxide", "family": "amorphous oxide semiconductors", "design": {"base": "Sn", "second": "Ga", "second_percent": 57, "third": null, "third_percent": 0, "fourth": null, "fourth_percent": 0}, "nominal_atomic_percent": {"Ga": 20.99, "O": 63.17, "Sn": 15.84}, "method": "The learned potential PET-MAD-S 1.6 cooled 6 melts of about 101 atoms (starting temperature 3300 to 3800 K) at 72 to 250 K/ps, with its pressure corrected to DFT's, to 45% of their starting temperature, and then to 300 K in a few ps. r²SCAN+rVV10 then relaxed each glass's atoms and volume at 0 K. Springs kept the hot anions from pairing. So fast a quench leaves more disorder than a real glass has, and the composition may really crystallise or unmix. VASP then calculated the cells in r²SCAN+rVV10 at one k-point, without spin. A cell counts as relaxed if no force is over 0.15 eV/Å. A learned potential proposes how the ions follow a strain or a field, and directions in which it slides are pinned. That can leave one cell's modulus a fifth too high. The moduli are Voigt's averages, an upper bound. Neighbours are counted within 1.32 times the cation's usual distance to its three nearest anions, and their means are over the cations. The mean bond length averages each kind of bond's median. The formation energy is from the elements' crystals and molecules, whose runs had their own cutoff and k-meshes, with no correction. The electrons' responses are plain r²SCAN's. ε∞ is from our DFT code, by perturbation theory on a 3×3×3 mesh, with the cells as VASP had relaxed them. The ions' part of κ is VASP's, with Born charges from a finite field at one k-point. The spectrum is VASP's, of independent electrons on a 3×3×3 mesh, with the empty bands raised by HSE06's shift. Tauc's line is fitted where α is 30,000 to 200,000 per cm, and no gap is given where it ends well below the cells' lowest transitions. The index is at 633 nm, from our DFT code's ε∞, with that spectrum's dispersion.", "check_against_measurements": {"summary": "Against measurements on dense films and bulk glasses of oxides and oxynitrides, this method's mean error, and its root-mean-square error in a change, were: density 1% low and 5% (45 cases); Young's modulus 18% low and 21% (29 cases); index 1% high and 3% (34 cases); dielectric constant κ 3% low and 37% (76 cases); Tauc gap 13% low and 23% (31 cases, and 1 with no value). Over amorphous materials of all sorts, they were 1% high and 2% for 50 bond lengths, and 1% high and 13% for 53 coordination numbers. No formation energy or thermal conductivity was compared. Those cases had ε∞ from VASP's finite field at one k-point, so the index and κ with our DFT code's ε∞ haven't been compared with measurements.", "properties": {"density": {"bar": "met", "least_change_taken_as_resolved": "12%"}, "Young's modulus": {"bar": "missed, with an error in a change of 21% (23% among films), against a bar of 11% and 64% for predicting no change", "least_change_taken_as_resolved": "26%"}, "refractive index": {"bar": "missed, with an error in a change of 4.1% among films, against a bar of 3.5% and 19% for predicting no change", "least_change_taken_as_resolved": "7%"}, "dielectric constant κ": {"bar": "missed, with an error in a change of 37% (45% among films), against a bar of 15% and 90% for predicting no change", "least_change_taken_as_resolved": "57%"}, "mean bond length": {"bar": "missed, with an error in a change of 2.7% among films, against a bar of 2% and 22% for predicting no change", "least_change_taken_as_resolved": "4%"}, "mean coordination number": {"bar": "missed, with an error in a change of 13% (15% among films), against a bar of 10% and 69% for predicting no change", "least_change_taken_as_resolved": "17%"}}}, "density_g_per_cm3": {"mean": 5.899, "standard_error": 0.072, "cells": 6}, "youngs_modulus_gpa": {"mean": 130.15, "standard_error": 5.073, "cells": 6}, "refractive_index": {"mean": 2.023, "standard_error": 0.015, "cells": 4}, "static_dielectric_constant": {"mean": 12.728, "standard_error": 0.685, "cells": 4}, "mean_coordination": {"mean": 5.196, "standard_error": 0.064, "cells": 6}, "mean_bond_length_angstrom": {"mean": 1.982, "standard_error": 0.003, "cells": 6}, "formation_energy_ev_per_atom": {"mean": -1.879, "standard_error": 0.006, "cells": 6}, "reuss_lower_bound_on_youngs_modulus_gpa": 121.926, "neighbours": {"Ga": {"O": {"number": 4.742, "median_distance_angstrom": 1.909}}, "O": {"Ga": {"number": 1.581, "median_distance_angstrom": 1.909}, "Sn": {"number": 1.451, "median_distance_angstrom": 2.063}}, "Sn": {"O": {"number": 5.802, "median_distance_angstrom": 2.063}}}, "notes_on_the_results": {"remarks": ["1 of the 6 melts showed Bragg peaks at first, and ended amorphous only when cooled again, faster.", "HSE06's highest filled and lowest empty levels at Γ, which may be a defect's, lie 2.57, 2.86, 2.79, 2.67 eV apart in the cells. It puts the six levels on each side of the gap 1.16 eV further apart, on average, than r²SCAN does.", "No Tauc gap is given, since the fitted line ends below the cells' lowest transitions.", "The cells' own indices are 1.983, 2.048, 2.044, 2.017, and those cells' mean density is 5.883 g/cm³."]}, "run_times": ["r²SCAN response to a field in our DFT code, 4 runs (98 to 103 atoms): 26 to 30 s each on one H100."]}